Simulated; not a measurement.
{"material": "amorphous Ti₀.₉Ta₀.₁O₂.₀₅ on InAlAs₂", "family": "amorphous insulators on silicon, germanium and other cubic channels", "design": {"channel": "InAlAs2", "host": "Ti", "guest": "Ta", "share": 0.1, "nitrogen": 0}, "what": "one periodic stack of amorphous Ti₀.₉Ta₀.₁O₂.₀₅ and InAlAs₂(001), with two interfaces", "formula": "Al24In24Ta4Ti40As40O102", "method": "A stack is periodic, with two abrupt interfaces on InAlAs₂(001), and has no native oxide, interlayer, hydrogen or fixed charge. Both of the channel's faces end in Al and In. The insulator has just enough extra anions to take the electrons of the faces' cut bonds. The channel is an unstrained, ordered cell of eight atoms, and not a random alloy. The insulator was melted and quenched between the faces by the learned potential PET-MAD, with every mass set to 25 u, under restraints that keep the channel whole, its back bonds free of anions, the anions apart and the film unpolarised. Then r²SCAN relaxed it for up to about eight steps at one k-point, with the channel's inner planes held, and lined up the two sides by the potentials at their atoms. The insulator's edges are medians over 6 cells of the glass alone, which PET-MAD quenched and r²SCAN relaxed. They are from PBE0 with 1/ε∞ of exact exchange, in one snapshot of PET-MAD's zero-point and 300 K vibrations. The channel's edges are HSE06's at r²SCAN's lattice, with the valence edge raised as spin–orbit coupling raises r²SCAN's. The code is our DFT code, but for the channel's lattice and spin–orbit shift and the glass's ε∞, which are VASP's.", "check_against_measurements": {"summary": "This method failed its check, against internal photoemission from one group on 12 channels and photoemission from seven groups on silicon. Between channels, a change in the insulator's conduction edge over the channel's valence edge was 0.68 eV off (root mean square), where 0.5 was allowed and predicting no change gives 0.70. A change of insulator was 0.69 eV off for electrons, against 0.64, and 0.87 for holes, against 0.92. Without silica, both were about twice as far off as predicting no change. Against internal photoemission, the conduction edges of insulators other than silica lay 0.5 eV too low on silicon, on average, and 0.5 eV too high on germanium. Barriers for holes were 0.7 eV too high on average, and Al₂O₃'s and HfO₂'s on silicon 0.9 to 2.3 eV too high. Nine of the alloy channels weren't compared, SiGe among them. The channel's gap, which the barrier for electrons subtracts, is unchecked, as are the density, the permittivity and the bonds.", "properties": {}}, "caveats": ["The potential feels no long-range field, and it sets where the ions near the interface end up, and so the interface's dipole. Melting eight pairs again in r²SCAN moved their mean barriers by up to 0.7 eV, and the standard errors leave that out.", "A stack has a gap if r²SCAN gives it over 0.3 eV at its one k-point. The others are averaged in, and the mean is unsound if they are the majority.", "By our own rule, a cell is partly crystallised if its cations' strongest Bragg peak is over half a perfect crystal's. Glassy ones have 0.15 to 0.4 of it, and some lie between.", "The hybrid's gaps of these glasses can miss those of real films by about 2 eV either way. Silica's is 9.9 eV against a measured 8.9 (Afanas'ev and Stesmans, 2000)."], "this_stack": {"electron_barrier_ev": 0.497, "hole_barrier_ev": 2.797, "r2scan_gap_at_one_k_point_ev": 1.354}, "mean_of_all_stacks": {"electron_barrier_ev": 0.336, "hole_barrier_ev": 2.956, "percent_with_a_gap": 100.0}, "partly_crystallised": false, "strongest_bragg_peak_of_the_cations": 0.279, "mean_atom_of_the_channel_faces": {"bonds_to_insulator_anions": 2.188, "bonds_to_insulator_cations": 0.438, "bonds_along_the_face": 0.0, "share_with_under_four_bonds": 0.062}, "largest_force_left_ev_angstrom": 0.336, "quench_ps": 13.8, "structure_from_learned_potential": {"lattice_angstrom": [[11.771, 0.0, 0.0], [0.0, 11.771, 0.0], [0.0, 0.0, 32.089]], "sites_fractional": [["Al", 0.9888, 0.9887, 0.4542], ["In", 0.2747, 0.2775, 0.4487], ["Al", 0.0537, 0.5078, 0.4871], ["In", 0.2145, 0.7187, 0.4432], ["Al", 0.5184, 0.0168, 0.4564], ["In", 0.7228, 0.2313, 0.4635], ["Al", 0.4787, 0.4943, 0.4573], ["In", 0.7687, 0.7645, 0.4451], ["As", 0.1032, 0.3838, 0.4179], ["As", 0.3926, 0.1279, 0.4096], ["As", 0.1049, 0.8755, 0.4063], ["As", 0.3848, 0.6245, 0.4082], ["As", 0.6099, 0.375, 0.415], ["As", 0.8831, 0.1349, 0.4153], ["As", 0.6105, 0.8781, 0.4089], ["As", 0.9004, 0.614, 0.4154], ["Al", 0.0004, 0.2538, 0.3687], ["In", 0.2516, 0.0028, 0.3664], ["Al", 0.9905, 0.7419, 0.365], ["In", 0.242, 0.4932, 0.3664], ["Al", 0.5044, 0.2542, 0.3657], ["In", 0.7541, 0.006, 0.3672], ["Al", 0.5009, 0.7513, 0.3647], ["In", 0.7516, 0.5025, 0.3697], ["As", 0.1142, 0.125, 0.321], ["As", 0.3858, 0.375, 0.321], ["As", 0.1142, 0.625, 0.321], ["As", 0.3858, 0.875, 0.321], ["As", 0.6142, 0.125, 0.321], ["As", 0.8858, 0.375, 0.321], ["As", 0.6142, 0.625, 0.321], ["As", 0.8858, 0.875, 0.321], ["Al", 0.0, 0.0, 0.2751], ["In", 0.25, 0.25, 0.2751], ["Al", 0.0, 0.5, 0.2751], ["In", 0.25, 0.75, 0.2751], ["Al", 0.5, 0.0, 0.2751], ["In", 0.75, 0.25, 0.2751], ["Al", 0.5, 0.5, 0.2751], ["In", 0.75, 0.75, 0.2751], ["As", 0.1142, 0.375, 0.2293], ["As", 0.3858, 0.125, 0.2293], ["As", 0.1142, 0.875, 0.2293], ["As", 0.3858, 0.625, 0.2293], ["As", 0.6142, 0.375, 0.2293], ["As", 0.8858, 0.125, 0.2293], ["As", 0.6142, 0.875, 0.2293], ["As", 0.8858, 0.625, 0.2293], ["Al", 0.0, 0.25, 0.1834], ["In", 0.25, 0.0, 0.1834], ["Al", 0.0, 0.75, 0.1834], ["In", 0.25, 0.5, 0.1834], ["Al", 0.5, 0.25, 0.1834], ["In", 0.75, 0.0, 0.1834], ["Al", 0.5, 0.75, 0.1834], ["In", 0.75, 0.5, 0.1834], ["As", 0.1142, 0.125, 0.1376], ["As", 0.3858, 0.375, 0.1376], ["As", 0.1142, 0.625, 0.1376], ["As", 0.3858, 0.875, 0.1376], ["As", 0.6142, 0.125, 0.1376], ["As", 0.8858, 0.375, 0.1376], ["As", 0.6142, 0.625, 0.1376], ["As", 0.8858, 0.875, 0.1376], ["Al", 0.9927, 0.0082, 0.0917], ["In", 0.256, 0.2382, 0.0904], ["Al", 0.0031, 0.5007, 0.0924], ["In", 0.2445, 0.7519, 0.0908], ["Al", 0.4999, 0.9983, 0.091], ["In", 0.7439, 0.2525, 0.0915], ["Al", 0.5015, 0.5006, 0.0923], ["In", 0.7436, 0.7545, 0.0882], ["As", 0.113, 0.3703, 0.0482], ["As", 0.4022, 0.1256, 0.0446], ["As", 0.1142, 0.8927, 0.0471], ["As", 0.3775, 0.6127, 0.0479], ["As", 0.6165, 0.3827, 0.0441], ["As", 0.867, 0.1219, 0.0435], ["As", 0.596, 0.8713, 0.0396], ["As", 0.8979, 0.6332, 0.0465], ["Al", 0.968, 0.2741, 0.0054], ["In", 0.2764, 0.9848, 0.0011], ["Al", 0.9958, 0.7774, 0.0013], ["In", 0.2796, 0.4527, 0.0017], ["Al", 0.5221, 0.2704, 0.9875], ["In", 0.7184, 0.012, 0.9929], ["Al", 0.4498, 0.7513, 0.9971], ["In", 0.7767, 0.4933, 0.0043], ["O", 0.813, 0.3583, 0.8929], ["Ti", 0.1918, 0.8983, 0.5961], ["Ti", 0.0158, 0.6473, 0.8586], ["O", 0.1887, 0.8524, 0.8976], ["Ti", 0.0807, 0.351, 0.5671], ["Ti", 0.8504, 0.8595, 0.921], ["Ti", 0.5804, 0.4447, 0.5965], ["O", 0.2745, 0.0384, 0.7267], ["O", 0.7398, 0.7505, 0.9099], ["O", 0.0825, 0.9945, 0.5691], ["O", 0.7548, 0.9838, 0.9284], ["O", 0.2672, 0.5764, 0.9514], ["Ti", 0.8193, 0.4272, 0.5471], ["O", 0.0209, 0.4734, 0.8993], ["O", 0.869, 0.6393, 0.6072], ["O", 0.5303, 0.5959, 0.5874], ["Ti", 0.9406, 0.0438, 0.5921], ["O", 0.5808, 0.9662, 0.6615], ["Ti", 0.3814, 0.9429, 0.7731], ["O", 0.327, 0.3039, 0.7269], ["O", 0.3324, 0.8193, 0.9722], ["Ti", 0.5067, 0.8133, 0.691], ["Ti", 0.1003, 0.1818, 0.8344], ["Ti", 0.9548, 0.7738, 0.612], ["O", 0.9731, 0.7549, 0.8954], ["O", 0.1009, 0.3749, 0.7281], ["Ti", 0.9347, 0.8116, 0.7177], ["Ti", 0.1759, 0.72, 0.7827], ["Ti", 0.248, 0.5371, 0.8307], ["O", 0.994, 0.2179, 0.8831], ["O", 0.9056, 0.1762, 0.7341], ["O", 0.5978, 0.5201, 0.8798], ["O", 0.1833, 0.3563, 0.947], ["O", 0.9262, 0.4883, 0.513], ["O", 0.5007, 0.9832, 0.9072], ["O", 0.2681, 0.2264, 0.5137], ["Ti", 0.181, 0.4865, 0.9146], ["O", 0.9279, 0.9286, 0.6261], ["O", 0.9308, 0.1696, 0.6241], ["O", 0.4015, 0.901, 0.8256], ["O", 0.2256, 0.3532, 0.5876], ["O", 0.4755, 0.7946, 0.6283], ["Ti", 0.456, 0.3604, 0.6928], ["Ti", 0.7506, 0.6838, 0.6394], ["O", 0.8261, 0.0151, 0.5548], ["O", 0.4716, 0.6554, 0.708], ["O", 0.3082, 0.636, 0.6327], ["O", 0.2935, 0.4485, 0.7879], ["O", 0.3257, 0.5611, 0.5519], ["Ti", 0.0801, 0.119, 0.9226], ["O", 0.4228, 0.94, 0.487], ["O", 0.221, 0.963, 0.6442], ["O", 0.8835, 0.9286, 0.8669], ["Ti", 0.8225, 0.8734, 0.5304], ["Ti", 0.0559, 0.8961, 0.8686], ["Ta", 0.3227, 0.4082, 0.5419], ["O", 0.4236, 0.2046, 0.9059], ["O", 0.1031, 0.0493, 0.483], ["O", 0.6842, 0.5509, 0.6573], ["O", 0.5586, 0.4418, 0.7207], ["O", 0.368, 0.4138, 0.4808], ["O", 0.8932, 0.3779, 0.976], ["O", 0.5009, 0.3968, 0.6395], ["Ti", 0.6107, 0.6552, 0.5333], ["Ti", 0.5835, 0.8903, 0.6108], ["Ti", 0.9469, 0.3416, 0.9168], ["O", 0.0595, 0.2026, 0.5532], ["Ti", 0.9651, 0.3184, 0.7482], ["O", 0.2706, 0.4336, 0.8743], ["O", 0.8875, 0.3582, 0.684], ["O", 0.6494, 0.93, 0.8416], ["O", 0.2968, 0.6773, 0.8109], ["Ta", 0.1733, 0.1042, 0.5303], ["O", 0.6996, 0.5323, 0.5497], ["O", 0.7131, 0.5324, 0.945], ["O", 0.0754, 0.8586, 0.7035], ["O", 0.883, 0.4407, 0.7653], ["O", 0.7742, 0.3123, 0.5169], ["O", 0.715, 0.7636, 0.51], ["O", 0.8829, 0.8416, 0.9763], ["Ti", 0.858, 0.5852, 0.7771], ["O", 0.2871, 0.0108, 0.5548], ["O", 0.38, 0.3153, 0.9775], ["O", 0.8821, 0.6092, 0.8324], ["O", 0.2224, 0.1098, 0.9562], ["O", 0.5519, 0.5882, 0.489], ["O", 0.2093, 0.6183, 0.7311], ["O", 0.0021, 0.2061, 0.9591], ["Ti", 0.3208, 0.6384, 0.6899], ["O", 0.0818, 0.0275, 0.8386], ["Ti", 0.2897, 0.2371, 0.9307], ["O", 0.1058, 0.7738, 0.6114], ["O", 0.9313, 0.8014, 0.5551], ["O", 0.3335, 0.4788, 0.6907], ["Ti", 0.2192, 0.9108, 0.7002], ["O", 0.1965, 0.1922, 0.8853], ["O", 0.2217, 0.1907, 0.798], ["O", 0.023, 0.9809, 0.922], ["O", 0.718, 0.6091, 0.752], ["O", 0.1005, 0.7309, 0.9673], ["O", 0.5821, 0.1308, 0.974], ["O", 0.621, 0.0989, 0.4768], ["Ta", 0.8352, 0.2939, 0.6378], ["O", 0.1418, 0.4206, 0.5206], ["Ti", 0.3147, 0.1696, 0.7562], ["O", 0.5942, 0.3229, 0.9416], ["O", 0.3013, 0.8068, 0.569], ["Ti", 0.5541, 0.1278, 0.9159], ["O", 0.4285, 0.0916, 0.7792], ["O", 0.8835, 0.9021, 0.4774], ["O", 0.4954, 0.2066, 0.6908], ["O", 0.5153, 0.7401, 0.8795], ["Ti", 0.2342, 0.442, 0.7365], ["O", 0.6773, 0.0889, 0.7347], ["O", 0.1201, 0.6346, 0.4826], ["O", 0.8102, 0.0911, 0.8129], ["Ti", 0.8182, 0.0704, 0.7574], ["O", 0.1722, 0.6321, 0.8848], ["O", 0.7171, 0.1922, 0.6555], ["O", 0.2409, 0.8519, 0.762], ["O", 0.535, 0.6785, 0.9623], ["O", 0.6665, 0.1499, 0.8792], ["O", 0.4723, 0.3805, 0.5587], ["O", 0.7237, 0.3715, 0.6009], ["Ti", 0.7572, 0.0279, 0.8601], ["Ti", 0.2181, 0.7379, 0.9345], ["Ti", 0.6211, 0.5837, 0.7097], ["Ti", 0.676, 0.4133, 0.91], ["O", 0.0721, 0.7785, 0.8251], ["O", 0.5264, 0.9799, 0.5699], ["O", 0.1078, 0.569, 0.8104], ["O", 0.7039, 0.7956, 0.5982], ["O", 0.0134, 0.2666, 0.799], ["O", 0.9385, 0.3787, 0.5906], ["O", 0.4929, 0.7655, 0.5443], ["O", 0.9546, 0.6889, 0.7512], ["O", 0.871, 0.7562, 0.6689], ["O", 0.493, 0.8864, 0.7401], ["O", 0.3297, 0.8047, 0.6891], ["Ta", 0.6155, 0.655, 0.9135], ["Ti", 0.6142, 0.1129, 0.6855], ["Ti", 0.5141, 0.8888, 0.8635], ["O", 0.8624, 0.9262, 0.7422], ["Ti", 0.4159, 0.9066, 0.5407], ["Ti", 0.3883, 0.6766, 0.5882], ["O", 0.6477, 0.7486, 0.6857]]}, "structure_after_r2scan": {"lattice_angstrom": [[11.771, 0.0, 0.0], [0.0, 11.771, 0.0], [0.0, 0.0, 32.089]], "sites_fractional": [["Al", 0.9947, 0.9925, 0.4506], ["In", 0.2827, 0.2803, 0.4502], ["Al", 0.0693, 0.5033, 0.4793], ["In", 0.2221, 0.728, 0.4453], ["Al", 0.5279, 0.0137, 0.4561], ["In", 0.7217, 0.2288, 0.4599], ["Al", 0.4862, 0.4996, 0.4567], ["In", 0.7718, 0.7679, 0.4447], ["As", 0.1118, 0.3785, 0.4151], ["As", 0.3972, 0.128, 0.4114], ["As", 0.1106, 0.8767, 0.4049], ["As", 0.388, 0.6295, 0.4092], ["As", 0.6119, 0.3771, 0.4137], ["As", 0.8862, 0.1386, 0.414], ["As", 0.6157, 0.8779, 0.4076], ["As", 0.9016, 0.6136, 0.4168], ["Al", 0.0023, 0.254, 0.3668], ["In", 0.2563, 0.0069, 0.3661], ["Al", 0.992, 0.7417, 0.3654], ["In", 0.2473, 0.4982, 0.3662], ["Al", 0.5045, 0.2545, 0.3656], ["In", 0.7571, 0.0081, 0.3662], ["Al", 0.5026, 0.7525, 0.3642], ["In", 0.7543, 0.5049, 0.3692], ["As", 0.1142, 0.125, 0.321], ["As", 0.3858, 0.375, 0.321], ["As", 0.1142, 0.625, 0.321], ["As", 0.3858, 0.875, 0.321], ["As", 0.6142, 0.125, 0.321], ["As", 0.8858, 0.375, 0.321], ["As", 0.6142, 0.625, 0.321], ["As", 0.8858, 0.875, 0.321], ["Al", 0.0, 0.0, 0.2751], ["In", 0.25, 0.25, 0.2751], ["Al", 0.0, 0.5, 0.2751], ["In", 0.25, 0.75, 0.2751], ["Al", 0.5, 0.0, 0.2751], ["In", 0.75, 0.25, 0.2751], ["Al", 0.5, 0.5, 0.2751], ["In", 0.75, 0.75, 0.2751], ["As", 0.1142, 0.375, 0.2293], ["As", 0.3858, 0.125, 0.2293], ["As", 0.1142, 0.875, 0.2293], ["As", 0.3858, 0.625, 0.2293], ["As", 0.6142, 0.375, 0.2293], ["As", 0.8858, 0.125, 0.2293], ["As", 0.6142, 0.875, 0.2293], ["As", 0.8858, 0.625, 0.2293], ["Al", 0.0, 0.25, 0.1834], ["In", 0.25, 0.0, 0.1834], ["Al", 0.0, 0.75, 0.1834], ["In", 0.25, 0.5, 0.1834], ["Al", 0.5, 0.25, 0.1834], ["In", 0.75, 0.0, 0.1834], ["Al", 0.5, 0.75, 0.1834], ["In", 0.75, 0.5, 0.1834], ["As", 0.1142, 0.125, 0.1376], ["As", 0.3858, 0.375, 0.1376], ["As", 0.1142, 0.625, 0.1376], ["As", 0.3858, 0.875, 0.1376], ["As", 0.6142, 0.125, 0.1376], ["As", 0.8858, 0.375, 0.1376], ["As", 0.6142, 0.625, 0.1376], ["As", 0.8858, 0.875, 0.1376], ["Al", 0.9992, 0.0028, 0.0941], ["In", 0.2572, 0.2383, 0.0906], ["Al", 0.0043, 0.5004, 0.0921], ["In", 0.2484, 0.7475, 0.0919], ["Al", 0.502, 0.9957, 0.0926], ["In", 0.7445, 0.2537, 0.0928], ["Al", 0.5058, 0.4962, 0.0926], ["In", 0.7496, 0.7469, 0.0899], ["As", 0.1161, 0.372, 0.0479], ["As", 0.4083, 0.1251, 0.0461], ["As", 0.1138, 0.8839, 0.0486], ["As", 0.3832, 0.6127, 0.0486], ["As", 0.6147, 0.3756, 0.0445], ["As", 0.8777, 0.1195, 0.0494], ["As", 0.5986, 0.8621, 0.0442], ["As", 0.8991, 0.6315, 0.0447], ["Al", 0.9691, 0.2683, 0.0092], ["In", 0.2787, 0.9809, 0.0086], ["Al", 0.9945, 0.7784, 0.0], ["In", 0.2856, 0.4565, 0.0026], ["Al", 0.5303, 0.2579, 0.9823], ["In", 0.7332, 0.0026, 0.006], ["Al", 0.4613, 0.7481, 0.9988], ["In", 0.7729, 0.4872, 0.0053], ["O", 0.8164, 0.3384, 0.8932], ["Ti", 0.2082, 0.9069, 0.5958], ["Ti", 0.0174, 0.6789, 0.8544], ["O", 0.218, 0.8395, 0.8976], ["Ti", 0.069, 0.3679, 0.5557], ["Ti", 0.8374, 0.8762, 0.921], ["Ti", 0.5684, 0.4291, 0.594], ["O", 0.3025, 0.0388, 0.7286], ["O", 0.7451, 0.7563, 0.9069], ["O", 0.0942, 0.0164, 0.5755], ["O", 0.7226, 0.9736, 0.9409], ["O", 0.2692, 0.5772, 0.9481], ["Ti", 0.8236, 0.4311, 0.5429], ["O", 0.0152, 0.4573, 0.9151], ["O", 0.886, 0.6455, 0.6071], ["O", 0.5501, 0.5829, 0.5819], ["Ti", 0.9432, 0.045, 0.5937], ["O", 0.579, 0.9542, 0.659], ["Ti", 0.3993, 0.9385, 0.7737], ["O", 0.3594, 0.31, 0.7338], ["O", 0.3362, 0.812, 0.9769], ["Ti", 0.5351, 0.813, 0.6933], ["Ti", 0.1434, 0.1835, 0.8407], ["Ti", 0.9666, 0.7818, 0.6094], ["O", 0.9769, 0.7902, 0.8917], ["O", 0.1249, 0.3702, 0.7274], ["Ti", 0.9626, 0.8198, 0.7156], ["Ti", 0.1784, 0.7255, 0.7784], ["Ti", 0.2225, 0.5385, 0.8302], ["O", 0.0273, 0.2218, 0.887], ["O", 0.9411, 0.1846, 0.7344], ["O", 0.6077, 0.5181, 0.8807], ["O", 0.207, 0.3547, 0.9488], ["O", 0.9687, 0.46, 0.5173], ["O", 0.5017, 0.9559, 0.9116], ["O", 0.2757, 0.2208, 0.514], ["Ti", 0.1713, 0.477, 0.9153], ["O", 0.9309, 0.9311, 0.6284], ["O", 0.9336, 0.1712, 0.6243], ["O", 0.3965, 0.8992, 0.8272], ["O", 0.2077, 0.3789, 0.5823], ["O", 0.5005, 0.7666, 0.6327], ["Ti", 0.4833, 0.3611, 0.6977], ["Ti", 0.771, 0.688, 0.6416], ["O", 0.8327, 0.0232, 0.5536], ["O", 0.4983, 0.6543, 0.7099], ["O", 0.3273, 0.6286, 0.6338], ["O", 0.2912, 0.4538, 0.7899], ["O", 0.3402, 0.5704, 0.5507], ["Ti", 0.1021, 0.1259, 0.9269], ["O", 0.4391, 0.9296, 0.4871], ["O", 0.2526, 0.9667, 0.6432], ["O", 0.858, 0.9729, 0.8747], ["Ti", 0.8324, 0.8859, 0.5273], ["Ti", 0.0938, 0.9013, 0.8747], ["Ta", 0.3182, 0.4194, 0.5397], ["O", 0.459, 0.1769, 0.932], ["O", 0.1038, 0.0492, 0.4825], ["O", 0.7061, 0.557, 0.6606], ["O", 0.5882, 0.4425, 0.7242], ["O", 0.3805, 0.415, 0.4804], ["O", 0.8819, 0.3606, 0.9799], ["O", 0.5144, 0.3933, 0.6427], ["Ti", 0.6265, 0.6594, 0.5318], ["Ti", 0.5859, 0.873, 0.6066], ["Ti", 0.9445, 0.3241, 0.922], ["O", 0.0579, 0.2174, 0.5449], ["Ti", 0.0017, 0.3158, 0.7563], ["O", 0.2372, 0.4226, 0.8696], ["O", 0.8567, 0.358, 0.6771], ["O", 0.6414, 0.9242, 0.837], ["O", 0.2851, 0.6752, 0.8127], ["Ta", 0.1719, 0.108, 0.529], ["O", 0.7448, 0.5635, 0.5374], ["O", 0.7319, 0.5401, 0.944], ["O", 0.0993, 0.8712, 0.6995], ["O", 0.9145, 0.4392, 0.7675], ["O", 0.7734, 0.3269, 0.51], ["O", 0.7174, 0.7837, 0.5098], ["O", 0.889, 0.8539, 0.9749], ["Ti", 0.9017, 0.5884, 0.7759], ["O", 0.2866, 0.0026, 0.5502], ["O", 0.3939, 0.3248, 0.9821], ["O", 0.8854, 0.6269, 0.8302], ["O", 0.2314, 0.1152, 0.9656], ["O", 0.5555, 0.5957, 0.4895], ["O", 0.2314, 0.6179, 0.73], ["O", 0.0088, 0.2015, 0.963], ["Ti", 0.3472, 0.6386, 0.6907], ["O", 0.1111, 0.0341, 0.843], ["Ti", 0.3148, 0.2297, 0.9404], ["O", 0.1183, 0.7856, 0.6104], ["O", 0.9441, 0.8166, 0.5534], ["O", 0.3639, 0.4792, 0.6939], ["Ti", 0.2462, 0.9148, 0.6988], ["O", 0.2341, 0.1848, 0.8915], ["O", 0.2593, 0.1844, 0.8014], ["O", 0.0531, 0.9848, 0.9233], ["O", 0.7644, 0.6113, 0.7502], ["O", 0.103, 0.7317, 0.9673], ["O", 0.6175, 0.131, 0.9821], ["O", 0.6308, 0.0932, 0.4783], ["Ta", 0.8282, 0.2945, 0.6295], ["O", 0.1687, 0.4201, 0.509], ["Ti", 0.3497, 0.168, 0.7583], ["O", 0.6102, 0.3391, 0.9462], ["O", 0.3206, 0.8072, 0.5727], ["Ti", 0.5897, 0.0773, 0.9267], ["O", 0.4598, 0.0843, 0.7804], ["O", 0.8895, 0.9074, 0.4744], ["O", 0.5135, 0.203, 0.6944], ["O", 0.5209, 0.7299, 0.8769], ["Ti", 0.2564, 0.4429, 0.7368], ["O", 0.7137, 0.0846, 0.7176], ["O", 0.1165, 0.6392, 0.48], ["O", 0.7978, 0.1058, 0.8014], ["Ti", 0.8411, 0.0775, 0.749], ["O", 0.1476, 0.6209, 0.8824], ["O", 0.7024, 0.1871, 0.6381], ["O", 0.2572, 0.8508, 0.7601], ["O", 0.5432, 0.6794, 0.9617], ["O", 0.6643, 0.1342, 0.8825], ["O", 0.4616, 0.3655, 0.5597], ["O", 0.7195, 0.3839, 0.5916], ["Ti", 0.7423, 0.0383, 0.8477], ["Ti", 0.2311, 0.732, 0.9406], ["Ti", 0.6509, 0.5852, 0.7127], ["Ti", 0.6904, 0.4157, 0.9113], ["O", 0.0867, 0.7956, 0.8243], ["O", 0.5231, 0.9871, 0.5737], ["O", 0.09, 0.577, 0.8052], ["O", 0.723, 0.8023, 0.602], ["O", 0.0533, 0.2725, 0.8058], ["O", 0.9323, 0.3772, 0.5874], ["O", 0.5205, 0.7787, 0.5545], ["O", 0.9997, 0.7036, 0.7507], ["O", 0.8957, 0.7553, 0.6699], ["O", 0.514, 0.876, 0.7444], ["O", 0.3533, 0.8052, 0.6899], ["Ta", 0.6243, 0.6545, 0.9129], ["Ti", 0.621, 0.1082, 0.6753], ["Ti", 0.5133, 0.8787, 0.8631], ["O", 0.8927, 0.9316, 0.7431], ["Ti", 0.4243, 0.9119, 0.5414], ["Ti", 0.407, 0.6765, 0.59], ["O", 0.677, 0.7532, 0.6909]]}, "definitions": "The barrier for holes is the channel's valence edge less the insulator's, and that for electrons is the insulator's conduction edge less the channel's. By our own rule, the glass's valence edge passes over one filled level for every 20 anions, which in oxides usually puts it 0.2 to 0.7 eV under the highest, and with nitrogen can put it further. Its conduction edge passes over up to as many empty levels that are spread over fewer than ten atoms.", "run_times": ["r²SCAN and HSE06 on the channel's crystal in our DFT code (8 atoms): 322 s on 16 vCPUs (Intel Xeon).", "melt, quench and vibrations of the glass with PET-MAD, 6 runs (107 atoms): 2,342 to 2,543 s each on 4 vCPUs (AMD EPYC).", "r²SCAN relaxation of the glass in our DFT code, 6 runs (107 atoms): 296 to 766 s each on 16 vCPUs (AMD EPYC).", "levels of the glass in our DFT code, once with HSE06 and twice with dielectric-dependent PBE0, 6 runs (107 atoms): 340 to 568 s each on 16 vCPUs (AMD EPYC, Intel Xeon).", "melt and quench of the insulator on the channel with PET-MAD, 10 runs (234 atoms): 878 to 1,435 s each on 16 vCPUs (AMD EPYC, Intel Xeon).", "r²SCAN relaxation of the stack in our DFT code, 10 runs (234 atoms): 280 to 949 s each on 16 vCPUs (Intel Xeon)."]}